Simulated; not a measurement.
{"formula": "Ba2YInTe5", "space_group": "Cmc2_1", "property": "relaxed structure and ground state", "method": {"name": "SCAN", "program": "VASP 6.6.1", "in_general": "The crystal is relaxed with density functional theory in VASP, a plane-wave PAW code, using SCAN, a meta-GGA functional, with spin. DFT starts from a learned potential's guess (PET-MAD or PET-OMat) where that lies near the starting structure, and from the starting structure too where the guess goes far. A few collinear magnetic orders are tried wherever a moment survives, and the relaxation keeps the starting symmetry unless such an order lowers it. All this is at 0 K, for perfectly ordered crystals, without zero-point energy, spin–orbit coupling, a Hubbard U or long-range dispersion forces. VASP gives the energies, forces and stresses, and our own optimiser moves the atoms and the cell, with the stress corrected for the finite cutoff.", "caveats": ["Spin–orbit coupling, which is left out, may narrow this gap. In our tests on 257 tellurides, pooled over methods from PBE and r²SCAN to hybrids and G₀W₀, it took 0.2 eV off the gap in the median, and up to 0.6."]}, "structure": {"cell": {"a": 4.562, "b": 20.446, "c": 14.27}, "sites": [["Ba", "4a", 0, 0.1196, 0], ["Ba", "4a", 0, 0.1301, 0.366], ["Y", "4a", 0, 0.2085, 0.6633], ["In", "4a", 0, 0.4431, 0.2485], ["Te", "4a", 0, 0.0498, 0.6316], ["Te", "4a", 0, 0.2921, 0.0202], ["Te", "4a", 0, 0.3101, 0.3157], ["Te", "4a", 0, 0.3547, 0.6807], ["Te", "4a", 0, 0.4963, 0.9194]], "relaxed_in": "SCAN", "starting_structure": "a measured one from the Crystallography Open Database", "before_relaxation": {"space_group": "Cmc2_1", "cell": {"a": 4.514, "b": 20.087, "c": 14.093}, "sites": [["Ba", "4a", 0, 0.119, 0], ["Ba", "4a", 0, 0.1306, 0.3666], ["Y", "4a", 0, 0.2092, 0.6642], ["In", "4a", 0, 0.4444, 0.2483], ["Te", "4a", 0, 0.0492, 0.6314], ["Te", "4a", 0, 0.292, 0.0205], ["Te", "4a", 0, 0.31, 0.3173], ["Te", "4a", 0, 0.3569, 0.6813], ["Te", "4a", 0, 0.4957, 0.9205]]}}, "values": {"volume_Å3_per_atom": 36.98, "density_g_per_cm3": 5.57, "formation_energy_eV_per_atom": -1.495, "band_gap_eV": 0.97, "least_direct_gap_eV": 0.97, "magnetic_order": "none"}, "measured": ["Measured at 153 K: a = 4.514 Å, b = 20.087 Å and c = 14.093 Å (Yin et al., Inorganic Chemistry, 2012; COD 4330894). The relaxed volume is 4.2% larger. In the measured cell, the relaxed fractional coordinates put every atom within 0.05 Å of its measured place."], "notes_on_the_results": {"notes": ["Relaxed Ba₂YInTe₅: space group Cmc2_1, 18 atoms in the primitive cell, 36.98 Å³ per atom, 5.57 g/cm³", "Neighbours: Ba1 and Ba2 have 8 Te at 3.48 to 4.13 Å. Y has 6 Te at 3.00 to 3.27 Å [YTe₆ octahedron, angles 84 to 96°]. In has 4 Te (1 at 2.73, 2 at 2.83 and 1 at 2.88 Å) [InTe₄, with angles of 98, 104, 107 and 120°]. Te1 has 2 In at 2.83 Å (107° apart), 1 Y at 3.27 Å and 2 Ba at 3.94 and 4.13 Å. Te2 has 2 Y at 3.06 Å (96° apart) and 3 Ba (1 at 3.54 and 2 at 3.55 Å). Te3 has 1 In at 2.88 Å, 2 Y at 3.17 Å and 3 Ba (1 at 3.75 and 2 at 3.77 Å). Te4 has 1 Y at 3.00 Å and 4 Ba (2 at 3.48 and 2 at 3.51 Å). Te5 has 1 In at 2.73 Å and 4 Ba (2 at 3.53 and 2 at 3.59 Å).", "Formation energy: −1.495 eV per atom, from bcc Ba (space group Im-3m), hcp Y (space group P6_3/mmc, ferromagnetic in SCAN, unlike the real metal), tetragonal In (space group I4/mmm) and trigonal Te (space group P3_121).", "Magnetism: no moments survive from a start with parallel spins.", "Band gap (SCAN): 0.97 eV, direct, at Γ. Spin–orbit coupling, which is left out, may narrow this gap. In our tests on 257 tellurides, pooled over methods from PBE and r²SCAN to hybrids and G₀W₀, it took 0.2 eV off the gap in the median, and up to 0.6."]}, "run_times": {"this_calculation": ["VASP, SCAN single point (18 atoms, 10 k-points, spin-polarised, light settings): 11 min on 4 vCPUs (AMD EPYC).", "VASP, SCAN single point (18 atoms, 80 k-points): 11 min on 16 vCPUs (AMD EPYC).", "The learned potential PET-OMat, finite-difference Hessian to precondition DFT's relaxation, 2 runs (18 atoms): 11 to 13 s each on 4 vCPUs (AMD EPYC).", "VASP, SCAN relaxation, 2 runs (18 atoms): 18 min (40 k-points, 3 steps) and 24 min (20 k-points, 6 steps) on 16 vCPUs (AMD EPYC).", "VASP, SCAN single point with band energies (18 atoms, 40 k-points, bands at 82 k-points): 32 min on 16 vCPUs (AMD EPYC).", "Together these used 23 vCPU-hours."]}}